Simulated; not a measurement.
{"formula": "Ba2AsI", "space_group": "R-3m", "property": "Bader charges", "method": {"name": "r²SCAN+rVV10, with Bader's analysis of the density", "program": "our DFT code", "known_error": "In our tests on over 100 crystals, our DFT code's and VASP's mean charges of an element differed by 0.01 e in the median, and by about 0.3 e at most, in perchlorates, where our DFT code's match a calculation with all the electrons."}, "notes": ["A Bader charge is not an oxidation state: in a salt it's usually smaller, and in an alloy it also counts how the atoms share the space.", "Our own script averages the atoms' charges, and gives any maximum of the density on a bond between two like atoms of a non-metal or metalloid to those atoms.", "The values leave out spin–orbit coupling.", "The remaining notes are on the crystal's structure and ground state.", "The gap in r²SCAN+rVV10 is typically 20 to 30% too narrow, by our tests."], "values": {"mean_charges_e": {"Ba": 1.35, "As": -1.88, "I": -0.83}, "mean_basin_volumes_Å3": {"Ba": 30.6, "As": 48.1, "I": 55.7}}, "structure": {"cell": {"a": 4.811, "c": 24.691}, "sites": [["Ba", "6c", 0, 0, 0.2648], ["As", "3a", 0, 0, 0], ["I", "3b", 0, 0, 0.5]], "relaxed_in": "r²SCAN+rVV10", "starting_structure": "a calculated one, made by putting other elements into a structure from the Materials Project or the Crystallography Open Database and relaxing it with the learned potential PET-OMat"}, "ground_state": {"method": "r²SCAN+rVV10", "program": "our DFT code", "energy_above_hull_meV_per_atom": 0, "magnetic_order": "none"}, "run_times": {"this_property": ["Our DFT code, r²SCAN+rVV10 single point with Bader charges (4 atoms, 256 k-points): 13 s on 4 vCPUs (Intel Xeon)."]}}